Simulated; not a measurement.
{"formula": "MnHf4(PO4)6", "space_group": "R-3", "property": "magnetic ground state among collinear orders", "method": {"name": "r²SCAN+U (U = 1.7 eV on Mn)", "program": "dft", "known_error": "On oxides and halides with a U in our tests, it told rightly whether a magnet has a net moment or is an antiferromagnet in 158 of 184, missed measured ordered moments by 0.3 μB on average, and gave an order to 10 of 11 that really have none. Its competing phases and elements may have used one too. Put on one zero, their energies agreed within 0.13 meV per atom in nine of ten, but about one magnetic run in fifty ended in another state."}, "notes": ["The moments are spins alone, and a site's is that within a sphere whose radius is about 0.4 of its atom's shortest bond.", "The values with spin–orbit coupling rest on a further run, with no atom moved and the spins started along c. All the others leave it out.", "In our tests on oxides of divalent Mn or Ni, the gap in r²SCAN with a U was mostly too narrow, by up to 1.8 eV."], "caution": "Some of these results are doubtful; see the notes after them.", "values": {"magnetic_order": "ferromagnetic", "kind_of_order_is_decided_in_this_method": false, "net_moment_μB_per_formula_unit": 5.0, "magnetisation_T": 0.12, "site_moments_μB": {"Mn": 4.41}, "with_spin_orbit": {"sizes_of_spin_moments_μB": {"Mn": 4.41}, "net_spin_moment_μB_per_formula_unit": 5.0}, "without_it_on_the_same_k_points": {"sizes_of_spin_moments_μB": {"Mn": 4.41}, "net_spin_moment_μB_per_formula_unit": 5.0}}, "structure": {"cell": {"a": 8.858, "c": 21.72}, "sites": [["Mn", "3a", 0, 0, 0], ["Hf", "6c", 0, 0, 0.1468], ["Hf", "6c", 0, 0, 0.3658], ["P", "18f", 0.0118, 0.295, 0.7462], ["O", "18f", 0.0157, 0.199, 0.8046], ["O", "18f", 0.0209, 0.2041, 0.4159], ["O", "18f", 0.0173, 0.1984, 0.6894], ["O", "18f", 0.0285, 0.8424, 0.9222]], "relaxed_in": "r²SCAN+U (U = 1.7 eV on Mn)", "starting_structure": "a guess, made by putting other elements into another crystal's structure, and relaxing or resizing it with learned potentials"}, "ground_state": {"method": "r²SCAN+U", "program": "dft", "energy_above_hull_meV_per_atom": 0}, "notes_on_the_results": {"notes": ["The magnetic order is undecided, since the lowest states are too close to rank with confidence. One of them has opposed spins and no net moment, and the values are for another. The spins lie 8.9 Å or more apart and hardly couple, so they would be paramagnetic at all but the lowest temperatures.", "This is the lowest state found from four collinear starts. With the full k-points, and relaxed only where that promised a gain, the best other state, in which the share of Mn–Mn pairs that are opposed is half at 8.86 Å, lies within 0.1 meV per Mn of it. The gap depends on the order: in r²SCAN+U and on the same k-points, another state, with opposed spins and no net moment, has a gap that is 0.05 eV wider."]}}